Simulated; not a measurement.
{"step": "Rh(CH2CHCH2)2* + O* → Rh(CH2CHCH2)(CH2CHCH)* + OH*", "face": "Rh(211)", "about": "Part of a network of reactions for the thermal atomic layer deposition of Rh on itself. The slab was cut from the crystal at rev-vdW-DF2's lattice (a = 3.811 Å), and is 8.4 Å thick, with its lowest 50% of atoms held. It has (111) terraces three atoms wide, between (100) steps. In rev-vdW-DF2's tests of this slab with Cl, CO and an adatom, a finer k-mesh than the energies' moved an energy of adsorption by up to 0.02 eV (1.3%), a wider cell (where the site was the same) by 0.006 eV (0.4%), and more held layers by 0.03 eV (1.7%), where the percentages are of those energies' mean size. The clean slab has no moment in rev-vdW-DF2, but r²SCAN+rVV10 has a magnetic state that is 2 meV an atom lower, which isn't used.", "method": "Plane-wave PAW DFT in our DFT code. rev-vdW-DF2 made the structures and vibrations, from starts that learned potentials proposed, and r²SCAN+rVV10, optB88-vdW and RPBE are single points on those structures. optB88-vdW is close kin to rev-vdW-DF2, so their agreement shows little, and RPBE has no dispersion, so it binds large fragments too weakly. A star marks what is adsorbed. Each fragment is alone in its cell on a clean face, where a film that grows is crowded and rough. Energies are electronic, with no zero-point energy unless they say so. The slab is Rh72, with its lowest 36 atoms held, in a cell of 1.07 nm² by 25 Å, with a dipole correction. Its k-mesh is 2×2 shifted for structures and 3×3 for energies, which are extrapolated from a Gaussian smearing of 0.2 eV. Each energy had a search for lower electronic states. rev-vdW-DF2's also tested for a magnet, and the other methods have spin only where it found one. Wavenumbers are with the slab held still, so by the reduced mass the stretch of a bond to one of its atoms is too low, by up to about half where that atom is much the lighter. Reactants and products are each at their lowest found, and apart, from runs that aren't among those timed here. Atoms count as bonded within 1.22 times the sum of their covalent radii plus 0.1 Å, and hollows of different stacking aren't told apart.", "search": "The learned potential PET-MAD began 18 scans and 40 guesses with the bonds half made, and refined the lowest, which it also tried at 24 other places. Another learned potential climbed from 32 copies of the lowest tops. DFT tried 3 of the lowest paths, and a lower one may exist. Moves between sites and conformers are taken to be faster than the step. One calculator jumped between all these structures, which is the likely cause of any warning on its trajectory's energy.", "known_errors": ["Against 15 barriers of small molecules on Ru, Rh, Ir and NiAl, derived from measurements (three are those of functionals that match molecular beams, one of them RPBE), the mean absolute error was 0.41 eV (46% of the mean size) in rev-vdW-DF2, 0.50 (55%) in r²SCAN+rVV10, 0.35 (39%) in optB88-vdW and 0.16 (18%) in RPBE. On average rev-vdW-DF2 put the 7 from the gas 0.56 eV (77%) too low, the 5 splittings on the surface 0.29 eV (31%) too low and the 3 recombinations 0.28 eV (22%) too high. In rev-vdW-DF2, 29 differences between them of over 0.2 eV (0.87 on average) were 58% off, and 86% had the right sign. So rev-vdW-DF2 missed our pass mark (0.2 eV and 25%, with differences under 50% off and 85% right in sign). RPBE met it. Trends between faces are barely tested. No measured case had a halogen, a precursor or a large ligand, or was on Mo or a silicide.", "In all 26 whole reactions that were checked against tabulated enthalpies (of metal halides, carbonyls and RuO₄), all four methods put the way from the gaseous precursor to the film too far uphill, by a mean 1.6 to 1.9 eV a molecule (47% to 57% of the mean size). Their spread doesn't show this error, and how it's shared among the steps is unknown.", "A random 162 steps were searched again on PET-MAD alone, about three times as hard and from another seed. In rev-vdW-DF2 its top was over 0.1 eV lower (about 14% of a typical barrier) in 24, and that much higher in 11. Only 10 of the lower ones were converged saddles that lead to the products, and those were at most 0.5 eV lower.", "As a test of the program alone, VASP made r²SCAN+rVV10 single points on the same structures for 1099 steps of smaller fragments without spin. Its barriers differed from our DFT code's by a mean 0.004 eV (0.6% of their mean size), and by at most 0.03."], "outcome": "The top is a saddle that was converged on DFT's forces, with a negative curvature along its mode. DFT relaxations from its two sides gave the structures before and after it. Those could stop at 0.05 eV/Å, so either may be a shelf and no true minimum.", "top_above_the_reactants_eV": {"rev-vdW-DF2": 1.4, "r²SCAN+rVV10": 1.45, "optB88-vdW": 1.44, "RPBE": 1.45, "range": "0.05 eV, 3% of their mean size (0.05 eV without RPBE)"}, "reaction_energy_eV": {"rev-vdW-DF2": -0.37, "r²SCAN+rVV10": -0.45, "optB88-vdW": -0.25, "RPBE": -0.24, "range": "0.21 eV, 64% of their mean size (0.20 eV without RPBE)", "signs": "agree"}, "rates": {"about": "By transition-state theory, at kT/h over the highest in free energy of the top and the two sides, with no tunnelling, diffusion or count of equivalent paths. Where two fragments meet, a constant is per site, and is to be multiplied by both coverages. The adsorbate's atoms vibrate harmonically on a rigid slab, with imaginary modes and those under 50 cm⁻¹ raised to that, which understates the entropy of what is loosely bound.", "°C": [200, 300, 400], "forward": {"rev-vdW-DF2_zero_point_change_to_the_top_eV": -0.17, "rev-vdW-DF2_prefactor_over_the_top_at_300_°C_per_s": "2.1e+13", "log10_rate_constant_per_s": {"rev-vdW-DF2": [0.1, 2.5, 4.2], "r²SCAN+rVV10": [-0.5, 2.0, 3.8], "optB88-vdW": [-0.4, 2.1, 3.8], "RPBE": [-0.4, 2.1, 3.8], "range": [0.6, 0.5, 0.4], "range_without_RPBE": [0.6, 0.5, 0.4]}}, "backward": {"rev-vdW-DF2_zero_point_change_to_the_top_eV": -0.11, "rev-vdW-DF2_prefactor_over_the_top_at_300_°C_per_s": "1.4e+13", "log10_rate_constant_per_s": {"rev-vdW-DF2": [-4.6, -1.4, 0.8], "r²SCAN+rVV10": [-6.0, -2.6, -0.2], "optB88-vdW": [-3.8, -0.8, 1.3], "RPBE": [-3.8, -0.8, 1.3], "range": [2.2, 1.8, 1.5], "range_without_RPBE": [2.2, 1.8, 1.5]}}}, "in_rev-vdW-DF2": {"apart": {"Rh(CH2CHCH2)2*": "Rh to 5 Rh; C to 2 Rh (×2); H to 1 Rh (×2); C to 1 Rh", "O*": "O to 2 Rh", "Rh(CH2CHCH2)(CH2CHCH)*": "Rh to 5 Rh; C to 1 Rh (×2); H to 1 Rh (×2); C to 2 Rh (×2)", "OH*": "O to 2 Rh"}, "along_the_path": {"before": {"eV_against_the_top_on_the_structures_mesh": -1.21, "parting_C10–H12_Å": 1.11, "forming_H12–O18_Å": 2.52, "bonded": "Rh to 5 Rh; C to 1 Rh (×2); C to 2 Rh; H to 1 Rh; O to 2 Rh"}, "top": {"eV_against_the_top_on_the_structures_mesh": 0.0, "parting_C10–H12_Å": 1.51, "forming_H12–O18_Å": 1.34, "bonded": "Rh to 5 Rh; C to 1 Rh; C to 2 Rh (×2); H to 1 Rh; O to 2 Rh"}, "after": {"eV_against_the_top_on_the_structures_mesh": -1.43, "parting_C10–H12_Å": 3.16, "forming_H12–O18_Å": 0.98, "bonded": "Rh to 5 Rh; C to 1 Rh; C to 2 Rh (×2); H to 1 Rh; O to 2 Rh"}}, "at_the_top": {"bonds_to_the_slab_Å": {"Rh1–Rh(s)": [2.61, 2.61, 2.7, 2.71, 2.79], "C5–Rh(s)": [2.21], "C7–Rh(s)": [2.21, 2.29], "C10–Rh(s)": [2.11, 2.17], "H12–Rh(s)": [1.8], "O18–Rh(s)": [1.97, 2.05]}, "own_bonds_Å": {"Rh1–C2": 2.12, "C2–C5": 1.45, "C5–C7": 1.44, "Rh1–C13": 2.35, "C10–C13": 1.46, "Rh1–C15": 2.16, "C13–C15": 1.42}, "bader_charge_e": -0.81, "bader_charges_e": {"Rh1": 0.22, "C2": -0.1, "C5": -0.06, "C7": -0.19, "C10": -0.32, "C13": -0.06, "C15": -0.11, "O18": -0.84}, "work_function_eV": {"clean": 5.15, "with_it": 4.45}, "d_band_centre_of_the_bonded_atoms_when_clean_eV": -1.7, "largest_move_of_a_slab_atom_Å": 0.14, "wavenumbers_cm-1": "1660i 73 75 90 106 107 134 149 160 171 262 301 320 328 335 378 410 434 471 480 504 644 659 688 703 860 870 875 902 908 928 933 957 1002 1050 1166 1185 1196 1220 1330 1341 1366 1421 1425 1465 2598 2892 2956 2966 3002 3017 3036 3046 3065", "structure_Å": "Rh1 0.00 0.00 0.88; C2 -1.32 0.78 2.34; H3 -1.60 1.80 2.04; H4 -0.70 0.75 3.24; C5 -2.39 -0.20 2.27; H6 -2.22 -1.14 2.81; C7 -3.74 0.04 1.85; H8 -4.07 1.13 1.95; H9 -4.49 -0.67 2.21; C10 0.65 -2.99 1.75; H11 0.02 -3.65 2.36; H12 1.92 -3.81 1.83; C13 0.82 -1.66 2.33; H14 0.26 -1.50 3.25; C15 1.75 -0.66 1.95; H16 2.57 -0.94 1.28; H17 1.99 0.14 2.67; O18 2.88 -4.69 1.52; Rh(s) 0.93 -0.68 -1.47; Rh(s) -1.16 1.02 -1.33; Rh(s) 1.25 1.88 -0.63; Rh(s) -2.59 -0.74 0.14; Rh(s) -0.49 -2.44 0.07; Rh(s) -4.70 1.04 0.03; Rh(s) 1.58 -4.02 0.08; Rh(s) 3.66 -5.82 0.10"}}, "run_times": ["a search for a fragment's poses with the learned potential PET-MAD (89 atoms): 781 s on 16 vCPUs (AMD EPYC).", "a search for a step's saddles with the learned potential PET-MAD (90 atoms): 1,964 s on 16 vCPUs (AMD EPYC).", "rev-vdW-DF2 search for a saddle and its ends in our DFT code, with the learned potential PET-MAD choosing the steps, 2 runs (90 atoms): 637 to 1,639 s each on 16 vCPUs (AMD EPYC, Intel Xeon).", "rev-vdW-DF2 relaxation of a slab in our DFT code (72 atoms): 34 s on 16 vCPUs (AMD EPYC).", "rev-vdW-DF2 single point on a slab in our DFT code, with a search for lower electronic states, 3 runs (72 to 90 atoms): 25 to 803 s each on 16 vCPUs (AMD EPYC, Intel Xeon).", "r²SCAN+rVV10 single point on a slab in our DFT code, with a search for lower electronic states, 2 runs (72 to 90 atoms): 122 to 379 s each on 16 vCPUs (AMD EPYC, Intel Xeon).", "optB88-vdW single point on a slab in our DFT code, with a search for lower electronic states, 2 runs (72 to 90 atoms): 38 to 51 s each on 16 vCPUs (AMD EPYC).", "RPBE single point on a slab in our DFT code, with a search for lower electronic states, 2 runs (72 to 90 atoms): 29 to 53 s each on 16 vCPUs (AMD EPYC).", "searches for saddles and their ends with a learned potential, and not DFT (90 atoms): 31 s on one shared H100.", "rev-vdW-DF2 force constants of an adsorbate by finite differences in our DFT code, 3 runs (90 atoms): 923 to 1,996 s each on 16 vCPUs (AMD EPYC, Intel Xeon)."]}